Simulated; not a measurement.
{"formula": "Ti2Ga", "space_group": "P6_3/mmc", "property": "relaxed structure and ground state", "method": {"name": "r²SCAN+D3", "program": "dft", "in_general": "The crystal is relaxed with density functional theory in a plane-wave PAW code, using r²SCAN+D3, with spin. That is r²SCAN, a meta-GGA functional, with the D3(BJ) correction for dispersion forces. DFT starts from a learned potential's guess (PET-MAD or PET-OMat) where that lies near the starting structure, and from the starting structure too where the guess goes far. A few collinear magnetic orders are tried wherever a moment survives, and the relaxation keeps the starting symmetry unless such an order lowers it. All this is at 0 K, for perfectly ordered crystals, without zero-point energy, spin–orbit coupling or a Hubbard U. D3 adds an attraction between pairs of atoms, whose strength goes by their elements and their numbers of neighbours. It is used with Becke–Johnson damping and without its three-body term. D4 has one, but its pair terms differ too, since they depend on charges and have other fitted numbers. In the binding between layers, chains or molecules, that difference outweighed the triples in about half of 38 crystals that we compared. For some elements the pairs' strength can change abruptly with the number of neighbours, which put steps of up to 75 meV per atom in the energies of their measured crystals as we scaled the cells. Such steps turned up with Cr, Mn, Fe, Co, Ni, Ge, Mo, Tc, Ru, Pd, In, Sn, W, Re, Tl and Pb, though seldom with some of them."}, "caution": "Some of these results are doubtful; see the notes after them.", "values": {"volume_Å3_per_atom": 15.77, "density_g_per_cm3": 5.81, "formation_energy_eV_per_atom": -0.475, "band_gap_eV": 0.0, "magnetic_order": "ferromagnetic", "net_spin_moment_μB_per_formula_unit": 0.73, "largest_atomic_spin_moment_μB": 0.99}, "structure": {"cell": {"a": 4.489, "c": 5.42}, "sites": [["Ti", "2a", 0, 0, 0], ["Ti", "2c", "1/3", "2/3", 0.25], ["Ga", "2d", "1/3", "2/3", 0.75]], "relaxed_in": "r²SCAN+D3", "starting_structure": "a measured one from the Crystallography Open Database", "before_relaxation": {"space_group": "P6_3/mmc", "cell": {"a": 4.51, "c": 5.5}, "sites": [["Ti", "2a", 0, 0, 0], ["Ti", "2c", "1/3", "2/3", 0.25], ["Ga", "2d", "1/3", "2/3", 0.75]]}}, "measured": ["Measured at an unlisted temperature: a = 4.510 Å and c = 5.500 Å (Poroshkovaya Metallurgiya, page 90, 1983; COD 1522382). The relaxed volume is 2.4% smaller."], "notes_on_the_results": {"notes": ["Relaxed Ti₂Ga: space group P6_3/mmc, 6 atoms in the primitive cell, 15.77 Å³ per atom, 5.81 g/cm³", "Neighbours: Ti1 has 8 Ti (2 at 2.71 and 6 at 2.92 Å) and 6 Ga at 2.92 Å. Ti2 has 5 Ga (3 at 2.59 and 2 at 2.71 Å) and 6 Ti at 2.92 Å. Ga has 11 Ti (3 at 2.59, 2 at 2.71 and 6 at 2.92 Å). The shortest Ga–Ga distance is 3.75 Å.", "Formation energy: −0.475 eV per atom, from ω-Ti (space group P6/mmm; r²SCAN+D3 puts this form 22 meV per atom lower than hcp Ti) and α-Ga (space group Cmce).", "Magnetism: ferromagnetic, with a net moment of 0.73 μB per formula unit (μ₀M = 0.179 T). The moments within atomic spheres, whose radii are about 0.4 of each atom's shortest bond and so grow with it, are Ti1 0.99 and −0.22; Ti2 0.16 μB.", "This is the lowest state found from six collinear starts. On the structure relaxed from parallel spins, rougher runs with fewer k-points give the states these energies in meV per magnetic atom, by the share of Ti1–Ti1 pairs that are opposed: parallel, 0; 1/3 at 4.49 Å, +23; 2/3 at 4.49 Å (0.8 μB on Ti), +35; no moments, +56. With each relaxed and with the full k-points, the best other state of short period lies 29 meV per magnetic atom higher. An order that turns over less often, as with two layers up and two down, or unevenly, as with one spin in four, lies closer to parallel spins, at +18.1 meV per magnetic atom with the full k-points, but isn't counted as the best other state. The atoms that count as magnetic here are 1/4 of the Ti.", "This order shifts atoms by up to 0.05 Å, which is averaged out in the structure above.", "Band gap (r²SCAN+D3): none, so it is a metal. The density of states at the Fermi level, averaged over about 0.1 eV, is 0.72 per eV per atom. Its spin polarisation is 23%, in favour of the majority spin."]}, "run_times": {"this_calculation": ["r²SCAN+D3 single point, 18 runs: from 4 s (6 atoms, 448 k-points, light settings) to 31 s (6 atoms, 1,296 k-points, spin-polarised) on 4 vCPUs (AMD EPYC), summing to 3.5 min.", "r²SCAN+D3 single point, 5 runs (spin-polarised): from 8 s (12 atoms, 224 k-points, light settings) to 52 s (24 atoms, 288 k-points) on 16 vCPUs, summing to 2.4 min.", "r²SCAN+D3 relaxation (6 atoms, 448 k-points, 5 steps): 9 s on 4 vCPUs (AMD EPYC).", "r²SCAN+D3 relaxation, 3 runs (spin-polarised): from 8 s (6 atoms, 567 k-points, 6 steps) to 33 s (24 atoms, 120 k-points, 5 steps) on 16 vCPUs (AMD EPYC), summing to 56 s.", "r²SCAN+D3 single point, 2 runs (spin-polarised, light settings): 50 s (12 atoms, 243 k-points) and 56 s (6 atoms, 448 k-points) on 4 vCPUs (AMD EPYC).", "r²SCAN+D3 single point (12 atoms, 648 k-points, spin-polarised): 45 s on 16 vCPUs (Intel Xeon).", "r²SCAN+D3 relaxation (12 atoms, 648 k-points, spin-polarised, 4 steps): 1.9 min on 16 vCPUs (AMD EPYC).", "r²SCAN+D3 single point with band energies (6 atoms, 1,152 k-points, bands at 231 k-points, spin-polarised): 11 s on 16 vCPUs (AMD EPYC).", "s-dftd3, D3 dispersion energies at several volumes (6 atoms): 1 s on 4 vCPUs (Intel Xeon).", "Together these used 2.0 vCPU-hours."]}}